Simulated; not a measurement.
{"formula": "C14H12Br2O6Zn", "space_group": "C2/c", "property": "relaxed structure and formation energy", "method": {"name": "r²SCAN+rVV10", "program": "dft", "known_error": "On molecular and organic crystals with hydrogen in our tests, none with a Hubbard U, it put 14 formation energies 0.1 eV per atom below their measured enthalpies, and made volumes 5% too small, on average. Its competing phases and elements may have used any of our builds. Put on one zero, their energies agreed within 0.13 meV per atom in nine of ten, but about one magnetic run in fifty ended in another state."}, "notes": ["The hull is built from a list of measured and predicted phases of these elements, in the same method. Most of those were relaxed by a learned potential and then loosely by DFT, which in a few left the potential's cell as it was.", "The formation energy leaves out zero-point energy, which matters with so much hydrogen.", "The cohesive energy is relative to free atoms, and not to free molecules.", "An organic compound can lie far above the hull and still keep, since its bonds change only over high barriers.", "The groups are judged by their atoms' distances, and leave out bonds to metals.", "A label such as H1 counts that element's sites, in the structure's order.", "Our list of phases has no other structure of this formula, so none was compared.", "In a crystal of molecules, the gap in r²SCAN+rVV10 was typically 35 to 45% narrower than by G₀W₀ in our tests."], "values": {"formation_energy_eV_per_atom": -0.435, "energy_above_hull_meV_per_atom": 201, "cohesive_energy_eV_per_atom": 4.94, "band_gap_eV": 3.65, "gap_is_direct": true, "least_direct_gap_eV": 3.65, "density_g_per_cm3": 2.21, "volume_Å3_per_atom": 10.78, "magnetic_order": "none", "covalent_groups_of_non_metals_per_formula_unit": {"H2O": 2, "C7H4BrO2": 2}, "dimensions_of_bonding": 0, "is_polar": false, "nearest_neighbours_Å": {"H–O": 0.98, "H–C": 1.08, "C–O": 1.25, "C–C": 1.38, "C–Br": 1.9, "Zn–O": 1.98}, "neighbours": {"Zn": "6 O (2 at 1.98, 2 at 2.01 and 2 at 2.48 Å)", "H1 and H2": "1 O at 0.98 to 0.99 Å, facing 1 O at 1.66 to 1.75 Å (O–H···O 170 to 178°)", "H3, H4, H5 and H6": "1 C at 1.08 Å", "C1": "2 O at 1.25 and 1.29 Å (120° apart) and 1 C at 1.48 Å", "C2, C4, C5 and C7": "1 H at 1.08 Å and 2 C at 1.38 to 1.40 Å (C–C–C 118 to 121°)", "C3": "3 C (1 at 1.39, 1 at 1.40 and 1 at 1.48 Å)", "C6": "2 C at 1.39 Å (122° apart) and 1 Br at 1.90 Å", "O1": "2 H at 0.98 and 0.99 Å (110° apart) and 1 Zn at 1.98 Å", "O2": "1 C at 1.25 Å and 1 Zn at 2.48 Å (C–O–Zn 81°)", "O3": "1 C at 1.29 Å and 1 Zn at 2.01 Å (C–O–Zn 102°)", "Br": "1 C at 1.90 Å"}, "shortest_distances_of_other_pairs_Å": {"Zn–C": 2.6}, "lowest_mixture_of_other_formulas": [{"formula": "H2O", "space_group": "R-3", "share_of_atoms": 0.514, "formation_energy_eV_per_atom": -1.067, "structure_is_from": "the Materials Project"}, {"formula": "C", "share_of_atoms": 0.4}, {"formula": "ZnBr2", "space_group": "I4_1/acd", "share_of_atoms": 0.086, "formation_energy_eV_per_atom": -1.011, "structure_is_from": "the Materials Project"}], "energy_above_that_mixture_meV_per_atom": 201}, "structure": {"cell": {"a": 26.244, "b": 4.995, "c": 11.915, "beta": 104.89}, "sites": [["Zn", "4e", 0, 0.0543, 0.25], ["H", "8f", 0.0322, 0.2284, 0.5854], ["H", "8f", 0.0442, 0.389, 0.707], ["H", "8f", 0.0617, 0.3544, 0.0878], ["H", "8f", 0.1265, 0.0265, 0.1926], ["H", "8f", 0.1476, 0.4414, 0.8288], ["H", "8f", 0.2118, 0.1001, 0.9301], ["C", "8f", 0.0628, 0.3691, 0.3959], ["C", "8f", 0.0956, 0.3072, 0.0559], ["C", "8f", 0.1013, 0.426, 0.9541], ["C", "8f", 0.1315, 0.1187, 0.1138], ["C", "8f", 0.143, 0.3493, 0.9081], ["C", "8f", 0.1729, 0.0478, 0.0673], ["C", "8f", 0.1791, 0.159, 0.9646], ["O", "8f", 0.0306, 0.2215, 0.6676], ["O", "8f", 0.0332, 0.2497, 0.4468], ["O", "8f", 0.0598, 0.3175, 0.2885], ["Br", "8f", 0.2213, 0.2123, 0.6484]], "relaxed_in": "r²SCAN+rVV10", "before_relaxation": {"source": "a measured one from the Crystallography Open Database", "space_group": "C2/c", "cell": {"a": 26.907, "b": 5.07, "c": 12.037, "beta": 104.95}, "sites": [["Zn", "4e", 0, 0.0782, 0.25], ["H", "8f", 0.04, 0.19, 0.597], ["H", "8f", 0.047, 0.343, 0.711], ["H", "8f", 0.0732, 0.3786, 0.0909], ["H", "8f", 0.1329, 0.0663, 0.1845], ["H", "8f", 0.1442, 0.4174, 0.8369], ["H", "8f", 0.2036, 0.1017, 0.9311], ["C", "8f", 0.0641, 0.3712, 0.3959], ["C", "8f", 0.0994, 0.3244, 0.0586], ["C", "8f", 0.1029, 0.4289, 0.954], ["C", "8f", 0.1352, 0.1385, 0.115], ["C", "8f", 0.1418, 0.3475, 0.9067], ["C", "8f", 0.1735, 0.0643, 0.0673], ["C", "8f", 0.1776, 0.1601, 0.9632], ["O", "8f", 0.0291, 0.1998, 0.668], ["O", "8f", 0.0366, 0.2503, 0.4458], ["O", "8f", 0.0587, 0.3361, 0.2873], ["Br", "8f", 0.221, 0.1924, 0.6466]]}}, "measured": ["Measured at 294 K: a = 26.907 Å, b = 5.070 Å, c = 12.037 Å and β = 104.95° (Acta Crystallographica E, 2008; COD 2217716). The relaxed volume is 4.8% smaller. In the measured cell, the relaxed fractional coordinates put every atom but H within 0.14 Å of its measured place, and every H within 0.33 Å. A measured place of H is often rough, above all where it was found with X-rays, which hardly see H and put it too near the atom that it is bonded to."], "notes_on_the_results": {"notes": ["DFT reaches this structure both by itself and after a learned potential has taken the relaxation's first steps. No distortion of lower symmetry was looked for, except any that an order of spins or orbitals brings, so the crystal may be unstable against one.", "The strongest bonds, judged by their lengths, form separate ZnH₁₂C₁₄O₆Br₂ groups, and the shortest contact between those is H–O at 1.66 Å. Between atoms other than H it is O–O at 2.65 Å.", "The formation energy is relative to hcp Zn, H₂ molecules, graphite, O₂ molecules and solid Br₂.", "No moments survive from a start with parallel spins.", "The band gap is direct, at the zone-boundary point k = (0.5, 0.5, −0.5). The valence bands are as high at a point near k = (0.92, 0.44, −0.06), to within 0.01 eV. Here k is in the reciprocal axes of the conventional cell."]}, "run_times": {"relaxation_and_ground_state": ["The learned potential PET-MAD, first guess at the structure, which DFT may not use (70 atoms): 49 s on 4 vCPUs (AMD EPYC).", "r²SCAN+rVV10 single point, 2 runs (70 atoms, 15 k-points, spin-polarised): 10 to 21 s each on 16 vCPUs.", "r²SCAN+rVV10 relaxation, 4 runs (70 atoms): from 8 s (15 k-points, 2 steps) to 54 s (15 k-points, 11 steps) on 16 vCPUs, summing to 2.2 min.", "r²SCAN+rVV10 single point with band energies, 4 runs (70 atoms, 15 k-points): from 16 s (bands at 42 k-points) to 25 s (bands at 19 k-points) on 16 vCPUs, summing to 82 s.", "Together these used 69 vCPU-minutes."]}}